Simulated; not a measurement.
{"material": "amorphous La₀.₉Zr₀.₁O₁.₅₅ on InGaAs₂", "family": "amorphous insulators on silicon, germanium and other cubic channels", "design": {"channel": "InGaAs2", "host": "La", "guest": "Zr", "share": 0.1, "nitrogen": 0}, "what": "one cell of amorphous La₀.₉Zr₀.₁O₁.₅₅", "formula": "La32Zr4O56", "method": "Quenched from the melt with the learned potential PET-MAD, which also gave the vibrations, and relaxed with its cell in r²SCAN (our DFT code). The gap with vibrations is from one snapshot, so its difference from the gap at rest is noisy. A gap is at Γ. It passes over one filled level for every 20 anions, and up to as many empty ones that are spread over fewer than ten atoms. The optical permittivity is from r²SCAN in VASP.", "check_against_measurements": {"summary": "This method failed its check, against internal photoemission from one group on 12 channels and photoemission from seven groups on silicon. Between channels, a change in the insulator's conduction edge over the channel's valence edge was 0.68 eV off (root mean square), where 0.5 was allowed and predicting no change gives 0.70. A change of insulator was 0.69 eV off for electrons, against 0.64, and 0.87 for holes, against 0.92. Without silica, both were about twice as far off as predicting no change. Against internal photoemission, the conduction edges of insulators other than silica lay 0.5 eV too low on silicon, on average, and 0.5 eV too high on germanium. Barriers for holes were 0.7 eV too high on average, and Al₂O₃'s and HfO₂'s on silicon 0.9 to 2.3 eV too high. Nine of the alloy channels weren't compared, SiGe among them. The channel's gap, which the barrier for electrons subtracts, is unchecked, as are the density, the permittivity and the bonds.", "properties": {}}, "caveats": ["By our own rule, a cell is partly crystallised if its cations' strongest Bragg peak is over half a perfect crystal's. Glassy ones have 0.15 to 0.4 of it, and some lie between.", "The hybrid's gaps of these glasses can miss those of real films by about 2 eV either way. Silica's is 9.9 eV against a measured 8.9 (Afanas'ev and Stesmans, 2000)."], "quench_ps": 13.8, "partly_crystallised": true, "density_g_cm3": 5.951, "optical_permittivity_zz": 4.222, "gap_ev": {"r2scan": 3.752, "hse06": 4.738, "dielectric_dependent_pbe0": 5.368, "dielectric_dependent_pbe0_with_vibrations": 4.884}, "cations": {"La": {"anions_around": 6.281, "median_bond_angstrom": 2.448}, "Zr": {"anions_around": 5.75, "median_bond_angstrom": 2.091}}, "largest_force_left_ev_angstrom": 0.03, "structure_from_learned_potential": {"lattice_angstrom": [[11.616, 0.0, 0.0], [0.0, 11.616, 0.0], [0.0, 0.0, 11.616]], "sites_fractional": [["La", 0.9243, 0.0211, 0.552], ["Zr", 0.1696, 0.4678, 0.7877], ["La", 0.3982, 0.4696, 0.9927], ["La", 0.5043, 0.3023, 0.7455], ["O", 0.9677, 0.4956, 0.513], ["La", 0.9698, 0.6499, 0.6651], ["La", 0.5878, 0.225, 0.087], ["La", 0.8389, 0.2378, 0.2689], ["O", 0.2028, 0.3737, 0.9303], ["La", 0.8119, 0.4182, 0.9135], ["O", 0.8664, 0.29, 0.7632], ["O", 0.4452, 0.1497, 0.6], ["La", 0.9114, 0.3164, 0.5698], ["Zr", 0.5689, 0.9282, 0.9462], ["O", 0.6764, 0.2717, 0.9062], ["O", 0.5553, 0.4962, 0.7037], ["O", 0.7269, 0.947, 0.8745], ["La", 0.731, 0.7958, 0.52], ["O", 0.0965, 0.341, 0.6937], ["O", 0.2831, 0.1011, 0.2039], ["La", 0.2446, 0.2174, 0.6122], ["O", 0.4832, 0.4997, 0.4512], ["La", 0.4709, 0.937, 0.661], ["O", 0.6641, 0.9841, 0.594], ["O", 0.9452, 0.3229, 0.0071], ["Zr", 0.8936, 0.8802, 0.826], ["Zr", 0.0054, 0.851, 0.3307], ["O", 0.8294, 0.7106, 0.8497], ["La", 0.6098, 0.1448, 0.4755], ["La", 0.2555, 0.78, 0.8664], ["O", 0.4408, 0.2856, 0.9476], ["La", 0.7275, 0.13, 0.7774], ["O", 0.0281, 0.2719, 0.2772], ["La", 0.1098, 0.355, 0.1154], ["O", 0.7934, 0.4012, 0.378], ["O", 0.0779, 0.5222, 0.2591], ["La", 0.2202, 0.8107, 0.4989], ["La", 0.3843, 0.5866, 0.6411], ["O", 0.6637, 0.2824, 0.6116], ["La", 0.64, 0.6671, 0.7888], ["O", 0.3288, 0.3903, 0.69], ["O", 0.4926, 0.8148, 0.8421], ["O", 0.9361, 0.7563, 0.2018], ["O", 0.0293, 0.7169, 0.4411], ["O", 0.8832, 0.8401, 0.6478], ["O", 0.5451, 0.7386, 0.5939], ["O", 0.9187, 0.0484, 0.7665], ["O", 0.2956, 0.9239, 0.0089], ["O", 0.052, 0.177, 0.5338], ["O", 0.2217, 0.122, 0.7857], ["La", 0.3196, 0.1243, 0.9575], ["La", 0.7954, 0.9268, 0.1578], ["O", 0.3988, 0.8872, 0.4188], ["La", 0.1416, 0.1293, 0.343], ["O", 0.013, 0.5347, 0.8387], ["O", 0.6059, 0.555, 0.9457], ["O", 0.2926, 0.4524, 0.1622], ["O", 0.5368, 0.4283, 0.1467], ["O", 0.8434, 0.8997, 0.3854], ["O", 0.2538, 0.3046, 0.4169], ["O", 0.171, 0.5832, 0.6387], ["La", 0.4849, 0.6993, 0.3866], ["O", 0.5573, 0.2246, 0.3003], ["O", 0.8167, 0.1595, 0.4504], ["O", 0.7498, 0.1135, 0.1394], ["O", 0.3107, 0.5841, 0.8376], ["O", 0.1545, 0.7066, 0.0313], ["O", 0.5023, 0.0388, 0.0686], ["O", 0.7692, 0.6186, 0.623], ["O", 0.825, 0.5465, 0.105], ["O", 0.2878, 0.6369, 0.4172], ["La", 0.3845, 0.9384, 0.2087], ["La", 0.1036, 0.952, 0.08], ["O", 0.6433, 0.8216, 0.0719], ["O", 0.9262, 0.8902, 0.0027], ["O", 0.0529, 0.8015, 0.8198], ["La", 0.8919, 0.5715, 0.3157], ["O", 0.3108, 0.8083, 0.6711], ["La", 0.6665, 0.4785, 0.5216], ["La", 0.1533, 0.4829, 0.453], ["La", 0.2286, 0.6528, 0.2046], ["La", 0.0383, 0.2045, 0.8489], ["O", 0.9913, 0.0123, 0.2353], ["O", 0.0887, 0.9564, 0.4586], ["O", 0.1237, 0.1407, 0.0192], ["O", 0.5241, 0.0592, 0.8262], ["La", 0.9621, 0.6726, 0.0033], ["O", 0.4304, 0.7083, 0.1962], ["O", 0.1798, 0.8512, 0.2577], ["La", 0.6342, 0.6134, 0.1286], ["La", 0.4192, 0.3693, 0.3072], ["O", 0.6892, 0.6548, 0.362]]}, "structure_after_r2scan": {"lattice_angstrom": [[12.677, -0.098, 0.072], [-0.098, 11.296, -0.134], [0.072, -0.134, 11.121]], "sites_fractional": [["La", 0.9079, 0.0112, 0.5484], ["Zr", 0.1782, 0.4871, 0.7989], ["La", 0.3767, 0.4838, 0.01], ["La", 0.5632, 0.3589, 0.7996], ["O", 0.9765, 0.4944, 0.5142], ["La", 0.964, 0.6466, 0.6689], ["La", 0.5841, 0.1855, 0.0959], ["La", 0.8663, 0.2149, 0.2544], ["O", 0.2189, 0.3743, 0.9336], ["La", 0.8329, 0.3925, 0.94], ["O", 0.8866, 0.2952, 0.7647], ["O", 0.4669, 0.1277, 0.5713], ["La", 0.8775, 0.3261, 0.559], ["Zr", 0.5759, 0.9045, 0.9455], ["O", 0.6918, 0.2498, 0.925], ["O", 0.5741, 0.5281, 0.6904], ["O", 0.7296, 0.9206, 0.8752], ["La", 0.7199, 0.7873, 0.5049], ["O", 0.1605, 0.3616, 0.6702], ["O", 0.2282, 0.1346, 0.1915], ["La", 0.3282, 0.2511, 0.6259], ["O", 0.4656, 0.4927, 0.4628], ["La", 0.4795, 0.9326, 0.6433], ["O", 0.6648, 0.9843, 0.5813], ["O", 0.927, 0.2966, 0.0753], ["Zr", 0.892, 0.8782, 0.8311], ["Zr", 0.0109, 0.8474, 0.3324], ["O", 0.8516, 0.6878, 0.8498], ["La", 0.6228, 0.1532, 0.461], ["La", 0.2251, 0.8001, 0.8564], ["O", 0.4504, 0.2944, 0.9897], ["La", 0.7236, 0.1089, 0.772], ["O", 0.0375, 0.3015, 0.3166], ["La", 0.111, 0.3337, 0.1135], ["O", 0.7922, 0.3939, 0.3672], ["O", 0.0517, 0.5294, 0.1619], ["La", 0.2214, 0.8055, 0.5028], ["La", 0.4095, 0.6062, 0.6581], ["O", 0.6686, 0.2919, 0.6196], ["La", 0.6777, 0.665, 0.7906], ["O", 0.3867, 0.4111, 0.7453], ["O", 0.5196, 0.7839, 0.8327], ["O", 0.9313, 0.7493, 0.2058], ["O", 0.0635, 0.6909, 0.3958], ["O", 0.861, 0.8275, 0.6499], ["O", 0.5386, 0.744, 0.556], ["O", 0.9091, 0.044, 0.7679], ["O", 0.2706, 0.9554, 0.9932], ["O", 0.0185, 0.1816, 0.5627], ["O", 0.245, 0.127, 0.7538], ["La", 0.3001, 0.1524, 0.9489], ["La", 0.7966, 0.9009, 0.1649], ["O", 0.3765, 0.8802, 0.4085], ["La", 0.1308, 0.1411, 0.3772], ["O", 0.0299, 0.5207, 0.8488], ["O", 0.6494, 0.5081, 0.9237], ["O", 0.2695, 0.453, 0.1765], ["O", 0.493, 0.5131, 0.1853], ["O", 0.8513, 0.8782, 0.3849], ["O", 0.2582, 0.2965, 0.4379], ["O", 0.1669, 0.6073, 0.6512], ["La", 0.4596, 0.6873, 0.3507], ["O", 0.5364, 0.239, 0.2928], ["O", 0.8115, 0.1558, 0.4552], ["O", 0.7297, 0.0879, 0.1838], ["O", 0.2943, 0.607, 0.863], ["O", 0.1351, 0.7518, 0.0362], ["O", 0.4979, 0.0031, 0.079], ["O", 0.7718, 0.6043, 0.5984], ["O", 0.825, 0.5385, 0.108], ["O", 0.2858, 0.6288, 0.415], ["La", 0.3475, 0.9442, 0.2031], ["La", 0.0916, 0.9782, 0.0778], ["O", 0.6521, 0.7959, 0.0705], ["O", 0.9244, 0.8941, 0.0105], ["O", 0.0422, 0.8116, 0.8008], ["La", 0.9141, 0.5453, 0.3001], ["O", 0.3258, 0.8116, 0.6732], ["La", 0.6493, 0.4846, 0.4912], ["La", 0.1522, 0.472, 0.4814], ["La", 0.1978, 0.6588, 0.2084], ["La", 0.0573, 0.1951, 0.7729], ["O", 0.9846, 0.0295, 0.2537], ["O", 0.0716, 0.9381, 0.4831], ["O", 0.1117, 0.1491, 0.969], ["O", 0.5514, 0.0428, 0.8309], ["La", 0.9733, 0.6634, 0.0116], ["O", 0.3674, 0.7432, 0.1765], ["O", 0.1641, 0.8759, 0.2612], ["La", 0.6539, 0.5972, 0.1291], ["La", 0.3976, 0.37, 0.3066], ["O", 0.6657, 0.6524, 0.3429]]}, "run_times": ["r²SCAN and HSE06 on the channel's crystal in our DFT code (8 atoms): 279 s on 16 vCPUs (AMD EPYC).", "melt, quench and vibrations of the glass with PET-MAD, 6 runs (92 atoms): 1,346 to 2,226 s each on 4 vCPUs (AMD EPYC).", "r²SCAN relaxation of the glass in our DFT code, 6 runs (92 atoms): 296 to 988 s each on 16 vCPUs (AMD EPYC, Intel Xeon).", "levels of the glass in our DFT code, once with HSE06 and twice with dielectric-dependent PBE0, 6 runs (92 atoms): 270 to 587 s each on 16 vCPUs (AMD EPYC, Intel Xeon).", "melt and quench of the insulator on the channel with PET-MAD, 10 runs (225 atoms): 400 to 826 s each on 16 vCPUs (AMD EPYC, Intel Xeon).", "r²SCAN relaxation of the stack in our DFT code, 10 runs (225 atoms): 373 to 1,579 s each on 16 vCPUs (Intel Xeon)."]}